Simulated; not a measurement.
{"formula": "RhPd4Pt3", "space_group": "Pmm2", "property": "orbital make-up of the electronic states", "method": {"name": "r²SCAN, with Löwdin's projections of the states", "program": "our DFT code", "known_error": "In our tests on 61 crystals, our DFT code and VASP agreed within 0.05 eV on a centre and 1 point on a share nine times in ten, but another choice of orbitals often changes a share by 10 to 60% of itself, and typically moves a centre by 0.1 eV, or by 0.3 for an early metal's d and 0.7 for a metal's p."}, "notes": ["Our DFT code projects the states on free atoms' orbitals, made orthogonal by Löwdin's method, and our own script averages over energy, so counts and shares are approximate.", "A shell's centre is the mean energy of the middle 80% of its filled states, over all its element's atoms, and its marks are the means around their 10% and 90% points. Its count includes its share of the bonds, so a formally empty shell has one too.", "Energies are from the Fermi level, and states are counted down to −12 eV. A shell may have gaps between its marks, so its centre is a mean and needn't be a level. Weight in a distant band can pull a mark far out, and the centre too.", "Densities of states are of both spins, and are converged to about 5%, except beside narrow peaks and in dips. Those at the Fermi level are averaged over about 0.1 eV, so beside a steep edge they take in its tail.", "The rest of the states lies in shells that aren't named, such as most elements' outer s, or in no orbital, as between the atoms. Most metals' empty p shells aren't projected on, so their neighbours' counts and shares take in part of that weight.", "These states are calculated without spin–orbit coupling, which would split Pt 5d.", "The remaining notes are on the crystal's structure and ground state.", "The magnetic orders were compared without spin–orbit coupling, which is strong on Rh, and can change which is lowest.", "r²SCAN can give a metal moments that are too large, or that the real one lacks, and can choose the wrong order."], "structure": {"cell": {"a": 2.749, "b": 3.949, "c": 11.026}, "sites": [["Rh", "1a", 0, 0, 0], ["Pd", "1a", 0, 0, 0.249], ["Pd", "1a", 0, 0, 0.5011], ["Pd", "1d", 0.5, 0.5, 0.6262], ["Pd", "1d", 0.5, 0.5, 0.8779], ["Pt", "1a", 0, 0, 0.753], ["Pt", "1d", 0.5, 0.5, 0.1232], ["Pt", "1d", 0.5, 0.5, 0.3751]], "relaxed_in": "r²SCAN", "starting_structure": "a calculated one from the Alexandria database"}, "values": {"filled_shells": {"Rh 4d": {"electrons_per_atom": 8.1, "centre_eV": -2.71, "lower_mark_eV": -5.4, "upper_mark_eV": -0.5}, "Pd 4d": {"electrons_per_atom": 9.2, "centre_eV": -2.84, "lower_mark_eV": -5.2, "upper_mark_eV": -0.6}, "Pt 5d": {"electrons_per_atom": 8.9, "centre_eV": -3.19, "lower_mark_eV": -5.5, "upper_mark_eV": -0.6}}, "states_at_the_fermi_level_per_eV_per_atom": 1.29, "mean_states_per_eV_per_atom_in_ranges_from_the_fermi_level": {"−1.5 to 0 eV": 1.5, "−0.3 to 0 eV": 1.51, "0 to 0.3 eV": 1.09, "0 to 1.5 eV": 0.59}, "shares_at_the_fermi_level_percent": {"Pd 4d": 45, "Pt 5d": 36, "Rh 4d": 14, "the rest": 5}, "states_at_the_fermi_level_per_eV_per_atom_of_its_element": {"Rh 4d": 1.42, "Pd 4d": 1.16, "Pt 5d": 1.25}}, "ground_state": {"method": "r²SCAN", "program": "our DFT code", "energy_above_hull_meV_per_atom": 20, "magnetic_order": "ferromagnetic"}, "notes_on_the_results": {"notes": ["Within 1.5 eV of the Fermi level the density of states, per eV and atom and averaged over about 0.1 eV, is highest (1.82) at −0.35 eV. Within 1.5 eV of the Fermi level it is lowest (0.25) at the upper end of that range."]}, "run_times": {"this_property": ["Our DFT code, r²SCAN single point with density of states (8 atoms, 468 k-points, 2,448-point k-mesh for the density of states, spin-polarised): 2.2 min on 16 vCPUs (AMD EPYC)."]}}